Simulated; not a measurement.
{"formula": "AgZn2BO4", "space_group": "I-42m", "property": "Seebeck coefficient against doping and temperature", "of": {"carriers": "electrons"}, "method": {"name": "Boltzmann equation at a constant relaxation time, on HSE06's bands with spin–orbit coupling, as our own script fitted them to its levels and r²SCAN's", "program": "The DFT code and BoltzTraP2 26.3.1", "known_error": "In our tests on 16 doped crystals with gaps under 1 eV in r²SCAN, it missed 66 measured coefficients by 20 μV/K in the median, and nine in ten by under 70."}, "notes": ["BoltzTraP2 interpolated the bands from 188 k-points that symmetry leaves distinct, and misses further points near the edges by about 1 meV.", "Each mass is that of one parabolic band with as many electrons and the same conductivity or Seebeck coefficient.", "The values without an axis are for grains of all orientations side by side.", "While one sign of carrier conducts, the coefficient depends on how the relaxation time changes with energy, and not on its length. The second set of values has scattering in proportion to the density of states, which in doped crystals missed measurements by more, nearly always falling short, and sometimes had the wrong sign.", "The highest power factor is sought among the dopings of 10¹⁷ to 10²¹ per cm³ that give the coefficient the carriers' own sign, and leave the Fermi level within 0.5 eV of the gap.", "Doping only moves the Fermi level in the static crystal's bands, which is crude at 10²¹ per cm³. Phonon drag and polarons are left out, and whether the crystal can be so doped or so heated isn't calculated.", "The remaining notes are on the crystal's structure and ground state.", "r²SCAN puts Cu's and Ag's filled d levels too high, so such a compound's gap is typically 0.8 to 1.5 eV too narrow, and can close."], "caution": "Some of these results are doubtful; see the notes after them.", "structure": {"cell": {"a": 4.756, "c": 7.341}, "sites": [["Ag", "2a", 0, 0, 0], ["Zn", "4d", 0, 0.5, 0.25], ["B", "2b", 0, 0, 0.5], ["O", "8i", 0.1784, 0.1784, 0.3807]], "relaxed_in": "r²SCAN", "starting_structure": "a calculated one from the Alexandria database"}, "values": {"net_doping_per_cm3": [1e+18, 1e+19, 1e+20, 1e+21], "seebeck_coefficient_microvolt_per_K": {"300 K": [-351, -166, -47, null], "600 K": [-442, -248, -90, null], "900 K": [-496, -300, -127, null]}, "seebeck_coefficient_with_scattering_by_density_of_states_microvolt_per_K": {"300 K": [-302, -126, -28, null], "600 K": [-392, -202, -57, null], "900 K": [-444, -250, -86, null]}, "seebeck_coefficient_by_axis_microvolt_per_K": {"a": {"300 K": [-351, -167, -47, null], "600 K": [-442, -249, -91, null], "900 K": [-496, -300, -127, null]}, "c": {"300 K": [-351, -166, -47, null], "600 K": [-441, -248, -90, null], "900 K": [-495, -299, -126, null]}}, "conductivity_over_relaxation_time_1e18_per_ohm_m_s": {"300 K": [0.084, 0.83, 7.7, null], "600 K": [0.081, 0.8, 7.5, null], "900 K": [0.078, 0.78, 7.4, null]}, "conductivity_over_relaxation_time_by_axis_1e18_per_ohm_m_s": {"a": {"300 K": [0.085, 0.84, 7.8, null], "600 K": [0.082, 0.82, 7.7, null], "900 K": [0.08, 0.79, 7.6, null]}, "c": {"300 K": [0.08, 0.79, 7.3, null], "600 K": [0.077, 0.77, 7.2, null], "900 K": [0.075, 0.74, 7.0, null]}}, "fermi_level_above_the_conduction_band_bottom_eV": {"300 K": [-0.04, 0.04, 0.22, null], "600 K": [-0.14, 0.0, 0.21, null], "900 K": [-0.25, -0.06, 0.2, null]}, "conductivity_mass_in_electron_masses": {"300 K": [0.34, 0.34, 0.37, null], "600 K": [0.35, 0.35, 0.37, null], "900 K": [0.36, 0.36, 0.38, null]}, "seebeck_mass_in_electron_masses": {"300 K": [0.33, 0.33, 0.34, null], "600 K": [0.33, 0.34, 0.34, null], "900 K": [0.34, 0.34, 0.35, null]}, "highest_power_factor_over_relaxation_time_1e10_W_per_m_K2_s": {"300 K": 2.4, "600 K": 6.6, "900 K": 12}, "doping_at_that_power_factor_per_cm3": {"300 K": 2e+19, "600 K": 5e+19, "900 K": 9e+19}, "seebeck_coefficient_at_that_power_factor_microvolt_per_K": {"300 K": -130, "600 K": -132, "900 K": -134}, "gap_of_these_bands_eV": 2.09}, "ground_state": {"method": "r²SCAN", "program": "dft", "energy_above_hull_meV_per_atom": 45, "magnetic_order": "none"}, "notes_on_the_results": {"notes": ["The bands are r²SCAN's, corrected by a fit to HSE06's own levels at 52 k-points. Near the edges the fit misses a point that is left out of it by about 1 meV, on average.", "The bands have a gap of 2.09 eV, against a gap of 0.92 eV in r²SCAN with spin–orbit coupling.", "Within 0.3 eV of their bottom, the conduction bands have minima at Γ (one valley).", "A null Seebeck coefficient at one doping is where the Fermi level would lie over 0.5 eV beyond the gap, which wasn't calculated."]}, "run_times": {"this_property": ["r²SCAN+SOC single point with band energies, 2 runs (8 atoms, 6×6×6 k-mesh): 8 s (bands at 50 k-points) and 11 s (bands at 155 k-points) on 16 vCPUs (AMD EPYC).", "r²SCAN+SOC single point with band energies, 3 runs (8 atoms, 6×6×6 k-mesh): from 10 s (bands at 16 k-points) to 15 s (bands at 12 k-points) on 4 vCPUs, summing to 37 s.", "Gaussian-process model of a hybrid's correction to the bands, 3 runs: 1 to 2 s each on 4 vCPUs (Intel Xeon), summing to 5 s.", "HSE06+SOC single point with band energies, 2 runs (8 atoms, 75 k-points, light settings): 52 s (bands at 22 k-points) and 55 s (bands at 18 k-points) on 16 vCPUs (AMD EPYC).", "BoltzTraP2, band interpolation and Boltzmann transport (8 atoms, 8 bands, 188 irreducible k-points): 7 s on 4 vCPUs (Intel Xeon).", "BoltzTraP2, band interpolation and search for valleys (8 atoms, 8 bands, 188 irreducible k-points): 5 s on 4 vCPUs (Intel Xeon).", "Together these used 37 vCPU-minutes."]}}